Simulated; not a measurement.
{"material": "amorphous Y₀.₈Sc₀.₂O₁.₀₉N₀.₂₇ on GaN", "family": "amorphous insulators on GaN and silicon carbide", "design": {"channel": "GaN", "host": "Y", "guest": "Sc", "share": 0.2, "nitrogen": 0.2}, "what": "one periodic stack of amorphous Y₀.₈Sc₀.₂O₁.₀₉N₀.₂₇ and GaN(0001), with two interfaces", "formula": "Ga120Sc9Y36H18N133O57", "method": "Quenched from the melt with the learned potential PET-MAD, and partly relaxed in r²SCAN with the channel's inner planes held. The barriers use this stack's line-up, HSE06 edges for the channel, and dielectric-dependent PBE0 edges for the vibrating glass. The channel is two mirrored halves, whose backs are capped with hydrogen and face each other across a gap.", "check_against_measurements": {"summary": "Barriers for holes were compared with 18 photoemission values from three groups, mostly of simple oxides on GaN. A change of insulator within one group's values was 0.63 eV off, against 1.03 eV for predicting no change, but among the metal oxides alone it was hardly better than predicting no change. Barriers for electrons failed the same check (1.6 eV off, no better than no change), and oxynitrides, the interface's own dipole and the other properties are unchecked.", "properties": {"barrier for holes": {"bar": "missed, with an error in a change of 0.63 eV, where 0.5 was allowed and predicting no change gives 1.03", "least_change_taken_as_resolved": "0.65 eV"}}, "failed": {"barrier for electrons": "an error in a change of 1.63 eV, against a bar of 0.50 and 1.60 for predicting no change"}}, "known_limit": "Against 12 measured cases on GaN and SiC, ten of this method's conduction edges were within about 0.8 eV, as often high as low. MgO's was about 3 eV too low, and that of an oxide of Al and Ti 1.5 eV too high. So a change in the barrier for electrons between insulators was no better than predicting none.", "caveats": ["By our own rule, a cell is partly crystallised if its cations' strongest Bragg peak is over half a perfect crystal's. Glassy ones have 0.15 to 0.4 of it, and some lie between.", "The hybrid's gaps of these glasses can miss those of real films by about 2 eV either way. Silica's is 9.9 eV against a measured 8.9 (Afanas'ev and Stesmans, 2000), and MgO's barriers on GaN are 2.3 eV for holes and 0.1 for electrons, against a measured 1.2 and 2.8 (Supardan and colleagues, 2019)."], "quench_ps": 13.8, "partly_crystallised": false, "strongest_bragg_peak_of_the_cations": 0.215, "barriers_ev": {"electrons": 1.757, "holes": -0.912}, "r2scan_gap_at_one_k_point_ev": 0.923, "largest_force_left_ev_angstrom": 0.098, "structure_from_learned_potential": {"lattice_angstrom": [[9.567, 5.524, 0.0], [-9.567, 5.524, 0.0], [0.0, 0.0, 47.949]], "sites_fractional": [["Ga", 0.0051, 0.5059, 0.5872], ["Ga", 0.1669, 0.8299, 0.5898], ["Ga", 0.0031, 0.9994, 0.577], ["Ga", 0.1685, 0.342, 0.5828], ["Ga", 0.3396, 0.6703, 0.586], ["Ga", 0.3347, 0.1684, 0.5875], ["Ga", 0.4986, 0.4986, 0.5858], ["Ga", 0.6832, 0.8379, 0.5827], ["Ga", 0.5021, 0.9999, 0.5775], ["Ga", 0.6694, 0.3325, 0.5891], ["Ga", 0.8217, 0.6517, 0.5852], ["Ga", 0.8378, 0.1692, 0.5851], ["N", 0.1727, 0.6721, 0.5727], ["N", 0.3316, 0.9986, 0.5738], ["N", 0.17, 0.1697, 0.5715], ["N", 0.3382, 0.5057, 0.5707], ["N", 0.5107, 0.8365, 0.5714], ["N", 0.5018, 0.3316, 0.5734], ["N", 0.6641, 0.6629, 0.5706], ["N", 0.841, 0.0077, 0.5694], ["N", 0.6699, 0.1675, 0.572], ["N", 0.8343, 0.4927, 0.5718], ["N", 0.9982, 0.8273, 0.5739], ["N", 0.9987, 0.3368, 0.5714], ["Ga", 0.167, 0.6667, 0.5319], ["Ga", 0.3304, 0.9996, 0.531], ["Ga", 0.1692, 0.1694, 0.53], ["Ga", 0.3351, 0.5016, 0.5306], ["Ga", 0.5006, 0.8313, 0.5301], ["Ga", 0.5013, 0.3337, 0.5321], ["Ga", 0.6659, 0.6649, 0.5305], ["Ga", 0.8327, 0.0014, 0.529], ["Ga", 0.6692, 0.1697, 0.5305], ["Ga", 0.8335, 0.4978, 0.5315], ["Ga", 0.9996, 0.8294, 0.5309], ["Ga", 0.9996, 0.3347, 0.531], ["N", 0.0, 0.5, 0.5176], ["N", 0.1667, 0.8333, 0.5176], ["N", 0.0, 0.0, 0.5176], ["N", 0.1667, 0.3333, 0.5176], ["N", 0.3333, 0.6667, 0.5176], ["N", 0.3333, 0.1667, 0.5176], ["N", 0.5, 0.5, 0.5176], ["N", 0.6667, 0.8333, 0.5176], ["N", 0.5, 0.0, 0.5176], ["N", 0.6667, 0.3333, 0.5176], ["N", 0.8333, 0.6667, 0.5176], ["N", 0.8333, 0.1667, 0.5176], ["Ga", 0.0, 0.5, 0.4768], ["Ga", 0.1667, 0.8333, 0.4768], ["Ga", 0.0, 0.0, 0.4768], ["Ga", 0.1667, 0.3333, 0.4768], ["Ga", 0.3333, 0.6667, 0.4768], ["Ga", 0.3333, 0.1667, 0.4768], ["Ga", 0.5, 0.5, 0.4768], ["Ga", 0.6667, 0.8333, 0.4768], ["Ga", 0.5, 0.0, 0.4768], ["Ga", 0.6667, 0.3333, 0.4768], ["Ga", 0.8333, 0.6667, 0.4768], ["Ga", 0.8333, 0.1667, 0.4768], ["N", 0.1667, 0.6667, 0.4635], ["N", 0.3333, 1.0, 0.4635], ["N", 0.1667, 0.1667, 0.4635], ["N", 0.3333, 0.5, 0.4635], ["N", 0.5, 0.8333, 0.4635], ["N", 0.5, 0.3333, 0.4635], ["N", 0.6667, 0.6667, 0.4635], ["N", 0.8333, 1.0, 0.4635], ["N", 0.6667, 0.1667, 0.4635], ["N", 0.8333, 0.5, 0.4635], ["N", 0.0, 0.8333, 0.4635], ["N", 1.0, 0.3333, 0.4635], ["Ga", 0.1667, 0.6667, 0.4227], ["Ga", 0.3333, 1.0, 0.4227], ["Ga", 0.1667, 0.1667, 0.4227], ["Ga", 0.3333, 0.5, 0.4227], ["Ga", 0.5, 0.8333, 0.4227], ["Ga", 0.5, 0.3333, 0.4227], ["Ga", 0.6667, 0.6667, 0.4227], ["Ga", 0.8333, 1.0, 0.4227], ["Ga", 0.6667, 0.1667, 0.4227], ["Ga", 0.8333, 0.5, 0.4227], ["Ga", 0.0, 0.8333, 0.4227], ["Ga", 1.0, 0.3333, 0.4227], ["N", 0.0, 0.5, 0.4093], ["N", 0.1667, 0.8333, 0.4093], ["N", 0.0, 0.0, 0.4093], ["N", 0.1667, 0.3333, 0.4093], ["N", 0.3333, 0.6667, 0.4093], ["N", 0.3333, 0.1667, 0.4093], ["N", 0.5, 0.5, 0.4093], ["N", 0.6667, 0.8333, 0.4093], ["N", 0.5, 0.0, 0.4093], ["N", 0.6667, 0.3333, 0.4093], ["N", 0.8333, 0.6667, 0.4093], ["N", 0.8333, 0.1667, 0.4093], ["Ga", 0.0, 0.5, 0.3685], ["Ga", 0.1667, 0.8333, 0.3685], ["Ga", 0.0, 0.0, 0.3685], ["Ga", 0.1667, 0.3333, 0.3685], ["Ga", 0.3333, 0.6667, 0.3685], ["Ga", 0.3333, 0.1667, 0.3685], ["Ga", 0.5, 0.5, 0.3685], ["Ga", 0.6667, 0.8333, 0.3685], ["Ga", 0.5, 0.0, 0.3685], ["Ga", 0.6667, 0.3333, 0.3685], ["Ga", 0.8333, 0.6667, 0.3685], ["Ga", 0.8333, 0.1667, 0.3685], ["N", 0.1667, 0.6667, 0.3551], ["N", 0.3333, 1.0, 0.3551], ["N", 0.1667, 0.1667, 0.3551], ["N", 0.3333, 0.5, 0.3551], ["N", 0.5, 0.8333, 0.3551], ["N", 0.5, 0.3333, 0.3551], ["N", 0.6667, 0.6667, 0.3551], ["N", 0.8333, 1.0, 0.3551], ["N", 0.6667, 0.1667, 0.3551], ["N", 0.8333, 0.5, 0.3551], ["N", 0.0, 0.8333, 0.3551], ["N", 1.0, 0.3333, 0.3551], ["H", 0.3333, 1.0, 0.3339], ["H", 0.1667, 0.1667, 0.3339], ["H", 0.3333, 0.5, 0.3339], ["H", 0.5, 0.8333, 0.3339], ["H", 0.6667, 0.6667, 0.3339], ["H", 0.6667, 0.1667, 0.3339], ["H", 0.8333, 0.5, 0.3339], ["H", 0.0, 0.8333, 0.3339], ["H", 1.0, 0.3333, 0.3339], ["Ga", 0.0058, 0.5086, 0.9978], ["Ga", 0.1671, 0.8464, 0.9958], ["Ga", 0.995, 0.9986, 0.0078], ["Ga", 0.1864, 0.3374, 0.0007], ["Ga", 0.3339, 0.6694, 0.0028], ["Ga", 0.3371, 0.187, 0.9995], ["Ga", 0.4841, 0.4877, 0.0018], ["Ga", 0.6615, 0.8325, 0.0013], ["Ga", 0.5064, 0.0109, 0.0004], ["Ga", 0.6715, 0.3376, 0.9969], ["Ga", 0.8251, 0.6648, 0.9978], ["Ga", 0.8436, 0.1807, 0.999], ["N", 0.1685, 0.6795, 0.0126], ["N", 0.3345, 0.0121, 0.0109], ["N", 0.1629, 0.1632, 0.0148], ["N", 0.3341, 0.5062, 0.0165], ["N", 0.4998, 0.8397, 0.0143], ["N", 0.5076, 0.3362, 0.0148], ["N", 0.6584, 0.6613, 0.0123], ["N", 0.831, 0.0048, 0.0133], ["N", 0.6748, 0.1746, 0.0131], ["N", 0.8369, 0.5051, 0.0122], ["N", 0.9957, 0.8313, 0.0124], ["N", 0.0149, 0.3425, 0.0119], ["Ga", 0.166, 0.6681, 0.0534], ["Ga", 0.333, 0.0012, 0.053], ["Ga", 0.1681, 0.1678, 0.0557], ["Ga", 0.3337, 0.501, 0.056], ["Ga", 0.4996, 0.8343, 0.0546], ["Ga", 0.5022, 0.3334, 0.0547], ["Ga", 0.6658, 0.6651, 0.0538], ["Ga", 0.8313, 0.0012, 0.055], ["Ga", 0.6677, 0.1685, 0.0537], ["Ga", 0.8333, 0.4998, 0.053], ["Ga", 0.9999, 0.8302, 0.0543], ["Ga", 0.0025, 0.3355, 0.0534], ["N", 0.0, 0.5, 0.0675], ["N", 0.1667, 0.8333, 0.0675], ["N", 0.0, 0.0, 0.0675], ["N", 0.1667, 0.3333, 0.0675], ["N", 0.3333, 0.6667, 0.0675], ["N", 0.3333, 0.1667, 0.0675], ["N", 0.5, 0.5, 0.0675], ["N", 0.6667, 0.8333, 0.0675], ["N", 0.5, 0.0, 0.0675], ["N", 0.6667, 0.3333, 0.0675], ["N", 0.8333, 0.6667, 0.0675], ["N", 0.8333, 0.1667, 0.0675], ["Ga", 0.0, 0.5, 0.1083], ["Ga", 0.1667, 0.8333, 0.1083], ["Ga", 0.0, 0.0, 0.1083], ["Ga", 0.1667, 0.3333, 0.1083], ["Ga", 0.3333, 0.6667, 0.1083], ["Ga", 0.3333, 0.1667, 0.1083], ["Ga", 0.5, 0.5, 0.1083], ["Ga", 0.6667, 0.8333, 0.1083], ["Ga", 0.5, 0.0, 0.1083], ["Ga", 0.6667, 0.3333, 0.1083], ["Ga", 0.8333, 0.6667, 0.1083], ["Ga", 0.8333, 0.1667, 0.1083], ["N", 0.1667, 0.6667, 0.1217], ["N", 0.3333, 1.0, 0.1217], ["N", 0.1667, 0.1667, 0.1217], ["N", 0.3333, 0.5, 0.1217], ["N", 0.5, 0.8333, 0.1217], ["N", 0.5, 0.3333, 0.1217], ["N", 0.6667, 0.6667, 0.1217], ["N", 0.8333, 1.0, 0.1217], ["N", 0.6667, 0.1667, 0.1217], ["N", 0.8333, 0.5, 0.1217], ["N", 0.0, 0.8333, 0.1217], ["N", 1.0, 0.3333, 0.1217], ["Ga", 0.1667, 0.6667, 0.1625], ["Ga", 0.3333, 1.0, 0.1625], ["Ga", 0.1667, 0.1667, 0.1625], ["Ga", 0.3333, 0.5, 0.1625], ["Ga", 0.5, 0.8333, 0.1625], ["Ga", 0.5, 0.3333, 0.1625], ["Ga", 0.6667, 0.6667, 0.1625], ["Ga", 0.8333, 1.0, 0.1625], ["Ga", 0.6667, 0.1667, 0.1625], ["Ga", 0.8333, 0.5, 0.1625], ["Ga", 0.0, 0.8333, 0.1625], ["Ga", 1.0, 0.3333, 0.1625], ["N", 0.0, 0.5, 0.1758], ["N", 0.1667, 0.8333, 0.1758], ["N", 0.0, 0.0, 0.1758], ["N", 0.1667, 0.3333, 0.1758], ["N", 0.3333, 0.6667, 0.1758], ["N", 0.3333, 0.1667, 0.1758], ["N", 0.5, 0.5, 0.1758], ["N", 0.6667, 0.8333, 0.1758], ["N", 0.5, 0.0, 0.1758], ["N", 0.6667, 0.3333, 0.1758], ["N", 0.8333, 0.6667, 0.1758], ["N", 0.8333, 0.1667, 0.1758], ["Ga", 0.0, 0.5, 0.2167], ["Ga", 0.1667, 0.8333, 0.2167], ["Ga", 0.0, 0.0, 0.2167], ["Ga", 0.1667, 0.3333, 0.2167], ["Ga", 0.3333, 0.6667, 0.2167], ["Ga", 0.3333, 0.1667, 0.2167], ["Ga", 0.5, 0.5, 0.2167], ["Ga", 0.6667, 0.8333, 0.2167], ["Ga", 0.5, 0.0, 0.2167], ["Ga", 0.6667, 0.3333, 0.2167], ["Ga", 0.8333, 0.6667, 0.2167], ["Ga", 0.8333, 0.1667, 0.2167], ["N", 0.1667, 0.6667, 0.23], ["N", 0.3333, 1.0, 0.23], ["N", 0.1667, 0.1667, 0.23], ["N", 0.3333, 0.5, 0.23], ["N", 0.5, 0.8333, 0.23], ["N", 0.5, 0.3333, 0.23], ["N", 0.6667, 0.6667, 0.23], ["N", 0.8333, 1.0, 0.23], ["N", 0.6667, 0.1667, 0.23], ["N", 0.8333, 0.5, 0.23], ["N", 0.0, 0.8333, 0.23], ["N", 1.0, 0.3333, 0.23], ["H", 0.3333, 1.0, 0.2513], ["H", 0.1667, 0.1667, 0.2513], ["H", 0.3333, 0.5, 0.2513], ["H", 0.5, 0.8333, 0.2513], ["H", 0.6667, 0.6667, 0.2513], ["H", 0.6667, 0.1667, 0.2513], ["H", 0.8333, 0.5, 0.2513], ["H", 0.0, 0.8333, 0.2513], ["H", 1.0, 0.3333, 0.2513], ["N", 0.5516, 0.6177, 0.7307], ["O", 0.1987, 0.6657, 0.798], ["Sc", 0.6066, 0.0837, 0.7589], ["O", 0.5439, 0.818, 0.9111], ["O", 0.4633, 0.9368, 0.7827], ["Y", 0.2673, 0.5123, 0.8228], ["O", 0.8251, 0.6851, 0.9586], ["Y", 0.7054, 0.3698, 0.8185], ["O", 0.4721, 0.1538, 0.7523], ["O", 0.9796, 0.6264, 0.6826], ["O", 0.712, 0.9494, 0.6673], ["O", 0.481, 0.128, 0.6765], ["O", 0.7224, 0.7779, 0.7748], ["O", 0.8384, 0.1521, 0.6236], ["Sc", 0.8838, 0.0106, 0.6456], ["O", 0.0334, 0.3684, 0.9027], ["O", 0.3798, 0.7147, 0.623], ["O", 0.0279, 0.528, 0.6252], ["N", 0.9872, 0.1177, 0.7483], ["O", 0.9222, 0.1222, 0.8463], ["Y", 0.7251, 0.5901, 0.7458], ["O", 0.7619, 0.791, 0.8627], ["Y", 0.6992, 0.0208, 0.9395], ["O", 0.5274, 0.9347, 0.8592], ["N", 0.9321, 0.4377, 0.8321], ["Y", 0.078, 0.1181, 0.7067], ["Sc", 0.3844, 0.7749, 0.886], ["N", 0.5945, 0.9299, 0.7314], ["Y", 0.6949, 0.6937, 0.8175], ["Y", 0.5177, 0.7472, 0.7643], ["N", 0.0117, 0.5167, 0.9583], ["Y", 0.7021, 0.748, 0.928], ["O", 0.6032, 0.5385, 0.9057], ["O", 0.9996, 0.7185, 0.8565], ["O", 0.8258, 0.2726, 0.6778], ["Sc", 0.4139, 0.8274, 0.7093], ["O", 0.7748, 0.5526, 0.7906], ["Y", 0.9158, 0.7206, 0.6515], ["O", 0.2614, 0.6591, 0.8548], ["O", 0.2704, 0.3694, 0.8568], ["Y", 0.8857, 0.4403, 0.7071], ["Y", 0.5231, 0.1112, 0.881], ["Y", 0.0771, 0.229, 0.8778], ["O", 0.0661, 0.1928, 0.6631], ["O", 0.8952, 0.5603, 0.9059], ["Y", 0.4738, 0.3827, 0.8677], ["Y", 0.0044, 0.3452, 0.6488], ["O", 0.6988, 0.6629, 0.6692], ["Sc", 0.9851, 0.6713, 0.9421], ["Sc", 0.1666, 0.2465, 0.767], ["O", 0.6426, 0.2822, 0.6262], ["N", 0.4765, 0.6777, 0.8115], ["Y", 0.0802, 0.792, 0.7196], ["Y", 0.8284, 0.3485, 0.9312], ["Y", 0.0057, 0.6728, 0.8097], ["Y", 0.3413, 0.822, 0.9446], ["O", 0.7119, 0.1537, 0.9024], ["Y", 0.7016, 0.8121, 0.7065], ["Y", 0.9453, 0.9175, 0.768], ["Y", 0.1695, 0.4783, 0.9395], ["Y", 0.5638, 0.7162, 0.6441], ["Y", 0.927, 0.2576, 0.8084], ["O", 0.5158, 0.2288, 0.8468], ["Y", 0.2128, 0.6704, 0.6545], ["N", 0.8871, 0.8013, 0.7253], ["O", 0.129, 0.0619, 0.8829], ["Y", 0.5132, 0.3786, 0.9392], ["O", 0.7544, 0.8515, 0.6183], ["O", 0.1544, 0.4841, 0.6803], ["O", 0.4803, 0.4918, 0.6245], ["N", 0.132, 0.3917, 0.7858], ["Y", 0.6048, 0.4358, 0.6542], ["O", 0.1748, 0.3752, 0.6197], ["Sc", 0.1494, 0.5606, 0.763], ["N", 0.3326, 0.3392, 0.9715], ["O", 0.516, 0.001, 0.9621], ["Y", 0.2286, 0.0284, 0.9175], ["O", 0.1687, 0.1066, 0.796], ["O", 0.2707, 0.2956, 0.7302], ["O", 0.158, 0.8285, 0.6286], ["O", 0.7341, 0.215, 0.7898], ["O", 0.3004, 0.1602, 0.6252], ["O", 0.0064, 0.9368, 0.6617], ["O", 0.861, 0.2011, 0.9605], ["O", 0.422, 0.2234, 0.906], ["Y", 0.2995, 0.0163, 0.7816], ["O", 0.4452, 0.7132, 0.6813], ["Y", 0.7392, 0.9647, 0.8728], ["Y", 0.0936, 0.9713, 0.8386], ["N", 0.6628, 0.3407, 0.9581], ["O", 0.3438, 0.9314, 0.9021], ["O", 0.8329, 0.962, 0.9126], ["O", 0.2631, 0.8345, 0.6856], ["O", 0.2223, 0.6519, 0.9119], ["Y", 0.2565, 0.0076, 0.6613], ["Sc", 0.2771, 0.312, 0.6441], ["Sc", 0.8008, 0.6373, 0.8743], ["O", 0.3333, 0.6431, 0.9648], ["O", 0.7745, 0.5843, 0.6206], ["O", 0.1165, 0.8531, 0.7638], ["O", 0.6705, 0.8389, 0.9636], ["N", 0.6679, 0.5168, 0.846], ["N", 0.4038, 0.3642, 0.6773], ["Y", 0.3537, 0.5021, 0.7062], ["O", 0.9323, 0.8325, 0.812], ["N", 0.164, 0.8639, 0.9547], ["Y", 0.0449, 0.5527, 0.8733], ["O", 0.6803, 0.4127, 0.7136], ["Y", 0.6546, 0.1267, 0.6559], ["Y", 0.3919, 0.8333, 0.8216], ["Y", 0.4411, 0.2393, 0.7127], ["O", 0.2424, 0.9173, 0.8236], ["O", 0.2164, 0.0355, 0.7062], ["O", 0.3105, 0.663, 0.7365], ["O", 0.9943, 0.568, 0.7431]]}, "structure_after_r2scan": {"lattice_angstrom": [[9.567, 5.524, 0.0], [-9.567, 5.524, 0.0], [0.0, 0.0, 47.949]], "sites_fractional": [["Ga", 0.0014, 0.5022, 0.587], ["Ga", 0.1632, 0.8258, 0.59], ["Ga", 0.0017, 0.997, 0.5781], ["Ga", 0.1671, 0.3407, 0.5833], ["Ga", 0.3371, 0.6676, 0.5868], ["Ga", 0.3325, 0.1648, 0.5877], ["Ga", 0.496, 0.4945, 0.587], ["Ga", 0.6812, 0.8333, 0.5838], ["Ga", 0.5007, 0.9983, 0.5785], ["Ga", 0.6669, 0.3313, 0.5901], ["Ga", 0.8172, 0.6466, 0.5859], ["Ga", 0.8328, 0.1637, 0.5848], ["N", 0.1705, 0.6688, 0.5728], ["N", 0.3291, 0.995, 0.5737], ["N", 0.168, 0.168, 0.5717], ["N", 0.3371, 0.5041, 0.571], ["N", 0.5094, 0.8344, 0.572], ["N", 0.4994, 0.3289, 0.5735], ["N", 0.6608, 0.659, 0.5709], ["N", 0.8381, 0.0025, 0.5697], ["N", 0.6675, 0.1659, 0.5718], ["N", 0.8318, 0.49, 0.5716], ["N", 0.9952, 0.8241, 0.5739], ["N", 0.9959, 0.3325, 0.5716], ["Ga", 0.167, 0.6665, 0.5322], ["Ga", 0.3304, 0.9992, 0.5315], ["Ga", 0.1688, 0.1691, 0.5306], ["Ga", 0.3353, 0.5017, 0.5311], ["Ga", 0.5006, 0.8313, 0.5308], ["Ga", 0.5011, 0.3336, 0.5326], ["Ga", 0.6653, 0.6643, 0.531], ["Ga", 0.8326, 0.0008, 0.5296], ["Ga", 0.6686, 0.1695, 0.5309], ["Ga", 0.833, 0.4973, 0.5317], ["Ga", 0.9991, 0.8289, 0.5315], ["Ga", 0.9993, 0.3343, 0.5313], ["N", 0.0, 0.5, 0.5176], ["N", 0.1667, 0.8333, 0.5176], ["N", 0.0, 0.0, 0.5176], ["N", 0.1667, 0.3333, 0.5176], ["N", 0.3333, 0.6667, 0.5176], ["N", 0.3333, 0.1667, 0.5176], ["N", 0.5, 0.5, 0.5176], ["N", 0.6667, 0.8333, 0.5176], ["N", 0.5, 0.0, 0.5176], ["N", 0.6667, 0.3333, 0.5176], ["N", 0.8333, 0.6667, 0.5176], ["N", 0.8333, 0.1667, 0.5176], ["Ga", 0.0, 0.5, 0.4768], ["Ga", 0.1667, 0.8333, 0.4768], ["Ga", 0.0, 0.0, 0.4768], ["Ga", 0.1667, 0.3333, 0.4768], ["Ga", 0.3333, 0.6667, 0.4768], ["Ga", 0.3333, 0.1667, 0.4768], ["Ga", 0.5, 0.5, 0.4768], ["Ga", 0.6667, 0.8333, 0.4768], ["Ga", 0.5, 0.0, 0.4768], ["Ga", 0.6667, 0.3333, 0.4768], ["Ga", 0.8333, 0.6667, 0.4768], ["Ga", 0.8333, 0.1667, 0.4768], ["N", 0.1667, 0.6667, 0.4635], ["N", 0.3333, 1.0, 0.4635], ["N", 0.1667, 0.1667, 0.4635], ["N", 0.3333, 0.5, 0.4635], ["N", 0.5, 0.8333, 0.4635], ["N", 0.5, 0.3333, 0.4635], ["N", 0.6667, 0.6667, 0.4635], ["N", 0.8333, 1.0, 0.4635], ["N", 0.6667, 0.1667, 0.4635], ["N", 0.8333, 0.5, 0.4635], ["N", 0.0, 0.8333, 0.4635], ["N", 1.0, 0.3333, 0.4635], ["Ga", 0.1667, 0.6667, 0.4227], ["Ga", 0.3333, 1.0, 0.4227], ["Ga", 0.1667, 0.1667, 0.4227], ["Ga", 0.3333, 0.5, 0.4227], ["Ga", 0.5, 0.8333, 0.4227], ["Ga", 0.5, 0.3333, 0.4227], ["Ga", 0.6667, 0.6667, 0.4227], ["Ga", 0.8333, 1.0, 0.4227], ["Ga", 0.6667, 0.1667, 0.4227], ["Ga", 0.8333, 0.5, 0.4227], ["Ga", 0.0, 0.8333, 0.4227], ["Ga", 1.0, 0.3333, 0.4227], ["N", 0.0, 0.5, 0.4093], ["N", 0.1667, 0.8333, 0.4093], ["N", 0.0, 0.0, 0.4093], ["N", 0.1667, 0.3333, 0.4093], ["N", 0.3333, 0.6667, 0.4093], ["N", 0.3333, 0.1667, 0.4093], ["N", 0.5, 0.5, 0.4093], ["N", 0.6667, 0.8333, 0.4093], ["N", 0.5, 0.0, 0.4093], ["N", 0.6667, 0.3333, 0.4093], ["N", 0.8333, 0.6667, 0.4093], ["N", 0.8333, 0.1667, 0.4093], ["Ga", 0.0, 0.5, 0.3685], ["Ga", 0.1667, 0.8333, 0.3685], ["Ga", 0.0, 0.0, 0.3685], ["Ga", 0.1667, 0.3333, 0.3685], ["Ga", 0.3333, 0.6667, 0.3685], ["Ga", 0.3333, 0.1667, 0.3685], ["Ga", 0.5, 0.5, 0.3685], ["Ga", 0.6667, 0.8333, 0.3685], ["Ga", 0.5, 0.0, 0.3685], ["Ga", 0.6667, 0.3333, 0.3685], ["Ga", 0.8333, 0.6667, 0.3685], ["Ga", 0.8333, 0.1667, 0.3685], ["N", 0.1667, 0.6667, 0.3551], ["N", 0.3333, 1.0, 0.3551], ["N", 0.1667, 0.1667, 0.3551], ["N", 0.3333, 0.5, 0.3551], ["N", 0.5, 0.8333, 0.3551], ["N", 0.5, 0.3333, 0.3551], ["N", 0.6667, 0.6667, 0.3551], ["N", 0.8333, 1.0, 0.3551], ["N", 0.6667, 0.1667, 0.3551], ["N", 0.8333, 0.5, 0.3551], ["N", 0.0, 0.8333, 0.3551], ["N", 1.0, 0.3333, 0.3551], ["H", 0.3333, 1.0, 0.3339], ["H", 0.1667, 0.1667, 0.3339], ["H", 0.3333, 0.5, 0.3339], ["H", 0.5, 0.8333, 0.3339], ["H", 0.6667, 0.6667, 0.3339], ["H", 0.6667, 0.1667, 0.3339], ["H", 0.8333, 0.5, 0.3339], ["H", 0.0, 0.8333, 0.3339], ["H", 1.0, 0.3333, 0.3339], ["Ga", 0.0028, 0.5065, 0.9977], ["Ga", 0.1655, 0.8439, 0.9953], ["Ga", 0.9939, 0.997, 0.0073], ["Ga", 0.1856, 0.3352, 0.0004], ["Ga", 0.3316, 0.6661, 0.0025], ["Ga", 0.3359, 0.1851, 0.9993], ["Ga", 0.483, 0.4861, 0.0014], ["Ga", 0.6601, 0.8302, 0.0001], ["Ga", 0.5049, 0.0085, 0.0001], ["Ga", 0.6685, 0.336, 0.9967], ["Ga", 0.8245, 0.6636, 0.9969], ["Ga", 0.8409, 0.1784, 0.9986], ["N", 0.1671, 0.6771, 0.0126], ["N", 0.3335, 0.0102, 0.0109], ["N", 0.1616, 0.1612, 0.0149], ["N", 0.333, 0.504, 0.0165], ["N", 0.4987, 0.8369, 0.014], ["N", 0.5051, 0.3347, 0.0149], ["N", 0.6581, 0.6602, 0.0119], ["N", 0.8293, 0.0026, 0.0129], ["N", 0.673, 0.1728, 0.0131], ["N", 0.8345, 0.5037, 0.0122], ["N", 0.9945, 0.8298, 0.0123], ["N", 0.0131, 0.3401, 0.0117], ["Ga", 0.1658, 0.668, 0.0532], ["Ga", 0.3329, 0.0011, 0.0527], ["Ga", 0.1678, 0.1675, 0.0555], ["Ga", 0.3336, 0.5008, 0.0558], ["Ga", 0.4996, 0.834, 0.0542], ["Ga", 0.5018, 0.3333, 0.0546], ["Ga", 0.6657, 0.6649, 0.0533], ["Ga", 0.8308, 0.001, 0.0545], ["Ga", 0.6674, 0.1683, 0.0535], ["Ga", 0.8329, 0.4998, 0.0528], ["Ga", 0.9997, 0.8299, 0.0539], ["Ga", 0.0024, 0.3352, 0.053], ["N", 0.0, 0.5, 0.0675], ["N", 0.1667, 0.8333, 0.0675], ["N", 0.0, 0.0, 0.0675], ["N", 0.1667, 0.3333, 0.0675], ["N", 0.3333, 0.6667, 0.0675], ["N", 0.3333, 0.1667, 0.0675], ["N", 0.5, 0.5, 0.0675], ["N", 0.6667, 0.8333, 0.0675], ["N", 0.5, 0.0, 0.0675], ["N", 0.6667, 0.3333, 0.0675], ["N", 0.8333, 0.6667, 0.0675], ["N", 0.8333, 0.1667, 0.0675], ["Ga", 0.0, 0.5, 0.1083], ["Ga", 0.1667, 0.8333, 0.1083], ["Ga", 0.0, 0.0, 0.1083], ["Ga", 0.1667, 0.3333, 0.1083], ["Ga", 0.3333, 0.6667, 0.1083], ["Ga", 0.3333, 0.1667, 0.1083], ["Ga", 0.5, 0.5, 0.1083], ["Ga", 0.6667, 0.8333, 0.1083], ["Ga", 0.5, 0.0, 0.1083], ["Ga", 0.6667, 0.3333, 0.1083], ["Ga", 0.8333, 0.6667, 0.1083], ["Ga", 0.8333, 0.1667, 0.1083], ["N", 0.1667, 0.6667, 0.1217], ["N", 0.3333, 1.0, 0.1217], ["N", 0.1667, 0.1667, 0.1217], ["N", 0.3333, 0.5, 0.1217], ["N", 0.5, 0.8333, 0.1217], ["N", 0.5, 0.3333, 0.1217], ["N", 0.6667, 0.6667, 0.1217], ["N", 0.8333, 1.0, 0.1217], ["N", 0.6667, 0.1667, 0.1217], ["N", 0.8333, 0.5, 0.1217], ["N", 0.0, 0.8333, 0.1217], ["N", 1.0, 0.3333, 0.1217], ["Ga", 0.1667, 0.6667, 0.1625], ["Ga", 0.3333, 1.0, 0.1625], ["Ga", 0.1667, 0.1667, 0.1625], ["Ga", 0.3333, 0.5, 0.1625], ["Ga", 0.5, 0.8333, 0.1625], ["Ga", 0.5, 0.3333, 0.1625], ["Ga", 0.6667, 0.6667, 0.1625], ["Ga", 0.8333, 1.0, 0.1625], ["Ga", 0.6667, 0.1667, 0.1625], ["Ga", 0.8333, 0.5, 0.1625], ["Ga", 0.0, 0.8333, 0.1625], ["Ga", 1.0, 0.3333, 0.1625], ["N", 0.0, 0.5, 0.1758], ["N", 0.1667, 0.8333, 0.1758], ["N", 0.0, 0.0, 0.1758], ["N", 0.1667, 0.3333, 0.1758], ["N", 0.3333, 0.6667, 0.1758], ["N", 0.3333, 0.1667, 0.1758], ["N", 0.5, 0.5, 0.1758], ["N", 0.6667, 0.8333, 0.1758], ["N", 0.5, 0.0, 0.1758], ["N", 0.6667, 0.3333, 0.1758], ["N", 0.8333, 0.6667, 0.1758], ["N", 0.8333, 0.1667, 0.1758], ["Ga", 0.0, 0.5, 0.2167], ["Ga", 0.1667, 0.8333, 0.2167], ["Ga", 0.0, 0.0, 0.2167], ["Ga", 0.1667, 0.3333, 0.2167], ["Ga", 0.3333, 0.6667, 0.2167], ["Ga", 0.3333, 0.1667, 0.2167], ["Ga", 0.5, 0.5, 0.2167], ["Ga", 0.6667, 0.8333, 0.2167], ["Ga", 0.5, 0.0, 0.2167], ["Ga", 0.6667, 0.3333, 0.2167], ["Ga", 0.8333, 0.6667, 0.2167], ["Ga", 0.8333, 0.1667, 0.2167], ["N", 0.1667, 0.6667, 0.23], ["N", 0.3333, 1.0, 0.23], ["N", 0.1667, 0.1667, 0.23], ["N", 0.3333, 0.5, 0.23], ["N", 0.5, 0.8333, 0.23], ["N", 0.5, 0.3333, 0.23], ["N", 0.6667, 0.6667, 0.23], ["N", 0.8333, 1.0, 0.23], ["N", 0.6667, 0.1667, 0.23], ["N", 0.8333, 0.5, 0.23], ["N", 0.0, 0.8333, 0.23], ["N", 1.0, 0.3333, 0.23], ["H", 0.3333, 1.0, 0.2513], ["H", 0.1667, 0.1667, 0.2513], ["H", 0.3333, 0.5, 0.2513], ["H", 0.5, 0.8333, 0.2513], ["H", 0.6667, 0.6667, 0.2513], ["H", 0.6667, 0.1667, 0.2513], ["H", 0.8333, 0.5, 0.2513], ["H", 0.0, 0.8333, 0.2513], ["H", 1.0, 0.3333, 0.2513], ["N", 0.5553, 0.6073, 0.7331], ["O", 0.18, 0.6422, 0.7982], ["Sc", 0.5936, 0.0631, 0.7593], ["O", 0.5347, 0.8084, 0.9107], ["O", 0.4461, 0.9167, 0.7826], ["Y", 0.2462, 0.4883, 0.8228], ["O", 0.8261, 0.6833, 0.9579], ["Y", 0.6888, 0.3567, 0.8172], ["O", 0.4651, 0.1398, 0.7528], ["O", 0.9786, 0.6303, 0.6814], ["O", 0.6942, 0.9302, 0.6673], ["O", 0.4696, 0.121, 0.6749], ["O", 0.7171, 0.823, 0.7812], ["O", 0.8236, 0.1352, 0.6229], ["Sc", 0.8709, 0.9986, 0.6468], ["O", 0.0216, 0.3555, 0.9038], ["O", 0.3731, 0.7118, 0.6237], ["O", 0.0157, 0.5172, 0.6247], ["N", 0.9858, 0.0967, 0.7449], ["O", 0.9072, 0.1073, 0.8473], ["Y", 0.7198, 0.5534, 0.7425], ["O", 0.7457, 0.7742, 0.8644], ["Y", 0.6951, 0.016, 0.9383], ["O", 0.5114, 0.919, 0.8583], ["N", 0.9133, 0.4201, 0.8321], ["Y", 0.0886, 0.1256, 0.705], ["Sc", 0.3712, 0.7616, 0.8853], ["N", 0.5784, 0.9121, 0.7306], ["Y", 0.681, 0.6821, 0.8171], ["Y", 0.5089, 0.734, 0.7656], ["N", 0.0015, 0.5101, 0.9585], ["Y", 0.6991, 0.7452, 0.9256], ["O", 0.5948, 0.5306, 0.9056], ["O", 0.9875, 0.7024, 0.8564], ["O", 0.8128, 0.2543, 0.676], ["Sc", 0.3978, 0.8007, 0.7098], ["O", 0.758, 0.5418, 0.7891], ["Y", 0.8985, 0.7121, 0.6516], ["O", 0.2465, 0.6394, 0.8552], ["O", 0.2491, 0.3485, 0.858], ["Y", 0.8995, 0.4351, 0.7027], ["Y", 0.5115, 0.0996, 0.879], ["Y", 0.057, 0.2062, 0.8796], ["O", 0.0585, 0.1834, 0.6605], ["O", 0.8839, 0.5473, 0.906], ["Y", 0.4578, 0.3691, 0.8666], ["Y", 0.9897, 0.3292, 0.6466], ["O", 0.6866, 0.6484, 0.6704], ["Sc", 0.983, 0.6652, 0.9408], ["Sc", 0.1517, 0.2259, 0.7672], ["O", 0.631, 0.2686, 0.6262], ["N", 0.4551, 0.6496, 0.8116], ["Y", 0.0683, 0.782, 0.7201], ["Y", 0.8164, 0.3412, 0.9308], ["Y", 0.9918, 0.6588, 0.8088], ["Y", 0.3396, 0.8148, 0.9439], ["O", 0.6971, 0.1469, 0.9022], ["Y", 0.7019, 0.8046, 0.7088], ["Y", 0.9306, 0.901, 0.7684], ["Y", 0.1582, 0.4699, 0.9392], ["Y", 0.5525, 0.7032, 0.6458], ["Y", 0.9082, 0.2393, 0.8095], ["O", 0.4976, 0.2151, 0.8452], ["Y", 0.1953, 0.6562, 0.6552], ["N", 0.8679, 0.7691, 0.7281], ["O", 0.1162, 0.0431, 0.8833], ["Y", 0.5025, 0.3711, 0.9383], ["O", 0.7517, 0.8388, 0.6191], ["O", 0.1068, 0.4659, 0.6817], ["O", 0.4715, 0.4808, 0.6254], ["N", 0.1102, 0.3682, 0.7854], ["Y", 0.5946, 0.4163, 0.6579], ["O", 0.174, 0.3783, 0.6199], ["Sc", 0.1318, 0.5387, 0.7628], ["N", 0.328, 0.3357, 0.9714], ["O", 0.5132, 0.9933, 0.9622], ["Y", 0.2237, 0.0182, 0.9169], ["O", 0.1524, 0.087, 0.7964], ["O", 0.2723, 0.2842, 0.7324], ["O", 0.1484, 0.8203, 0.6285], ["O", 0.7185, 0.1975, 0.7901], ["O", 0.2889, 0.1481, 0.6249], ["O", 0.9907, 0.9257, 0.6645], ["O", 0.8545, 0.1951, 0.9603], ["O", 0.414, 0.2145, 0.9051], ["Y", 0.2877, 0.0013, 0.7817], ["O", 0.4203, 0.6806, 0.6816], ["Y", 0.7226, 0.9494, 0.8714], ["Y", 0.0811, 0.9547, 0.8385], ["N", 0.6523, 0.3362, 0.9582], ["O", 0.3378, 0.9216, 0.9017], ["O", 0.8279, 0.9642, 0.9109], ["O", 0.2598, 0.8251, 0.6856], ["O", 0.2109, 0.644, 0.9124], ["Y", 0.2466, 0.9954, 0.6616], ["Sc", 0.2709, 0.3034, 0.6435], ["Sc", 0.7872, 0.6203, 0.8738], ["O", 0.3248, 0.6339, 0.9648], ["O", 0.7625, 0.5698, 0.6203], ["O", 0.1065, 0.834, 0.7646], ["O", 0.6702, 0.8336, 0.9625], ["N", 0.6554, 0.5019, 0.8456], ["N", 0.3843, 0.3425, 0.6783], ["Y", 0.3597, 0.4909, 0.71], ["O", 0.9194, 0.8136, 0.8124], ["N", 0.1628, 0.8588, 0.9549], ["Y", 0.0291, 0.5366, 0.8723], ["O", 0.6733, 0.3975, 0.7065], ["Y", 0.6393, 0.1084, 0.6559], ["Y", 0.3723, 0.8086, 0.8209], ["Y", 0.4325, 0.2181, 0.713], ["O", 0.2277, 0.8981, 0.8231], ["O", 0.2094, 0.0223, 0.7066], ["O", 0.2989, 0.6368, 0.7373], ["O", 0.9771, 0.5473, 0.7419]]}, "definitions": "The barrier for holes is the channel's valence edge less the insulator's, and that for electrons is the insulator's conduction edge less the channel's. By our own rule, the glass's valence edge passes over one filled level for every 20 anions, which in oxides usually puts it 0.2 to 0.7 eV under the highest, and with nitrogen can put it further. Its conduction edge passes over up to as many empty levels that are spread over fewer than ten atoms.", "run_times": ["r²SCAN and HSE06 on the channel's crystal (4 atoms): 11 s on 16 vCPUs (Intel Xeon).", "melt, quench and vibrations of the glass with PET-MAD, 6 runs (104 atoms): 1,548 to 1,673 s each on 4 vCPUs (AMD EPYC).", "r²SCAN relaxation of the glass in the DFT code, 6 runs (104 atoms): 219 to 1,127 s each on 16 vCPUs (Intel Xeon).", "levels of the glass in the DFT code, once with HSE06 and twice with dielectric-dependent PBE0, 6 runs (104 atoms): 398 to 725 s each on 16 vCPUs (Intel Xeon).", "melt and quench of the insulator on the channel with PET-MAD, 10 runs (283 atoms): 1,204 to 2,532 s each on 16 vCPUs (AMD EPYC).", "r²SCAN relaxation of the stack in the DFT code, 10 runs (373 atoms): 457 to 1,214 s each on 16 vCPUs (Intel Xeon)."]}